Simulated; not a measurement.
{"formula": "C4H14Cl2N2", "space_group": "P2_1/c", "property": "spin–orbit splittings at the band edges", "method": {"name": "r²SCAN with spin–orbit coupling", "program": "dft", "known_error": "In our tests on 11 semiconductors with no atom heavier than tellurium, r²SCAN's split-off energies were typically 5% under the measured ones (in Carrier and Wei, arXiv:cond-mat/0403409), while its gaps are usually too narrow, and its spin splittings have had only one test against measurement (Sakano et al., arXiv:1205.3005)."}, "notes": ["The bands, and so the gap, were made self-consistent with spin–orbit coupling, with no atom moved.", "The crystal has an inversion, which with time reversal keeps every level twofold, so no band's spins are split.", "Coordinates of k are in the reciprocal axes of the conventional cell.", "The remaining notes are on the crystal's structure and ground state.", "In a crystal of molecules, the gap in r²SCAN+rVV10 was typically 35 to 45% narrower than by G₀W₀ in our tests."], "structure": {"cell": {"a": 4.473, "b": 8.287, "c": 10.645, "beta": 92.77}, "sites": [["C", "4e", 0.0796, 0.2063, 0.076], ["C", "4e", 0.1009, 0.562, 0.4709], ["H", "4e", -0.0077, 0.5691, 0.8437], ["H", "4e", 0.1954, 0.2366, 0.4996], ["H", "4e", 0.2162, 0.5081, 0.3927], ["H", "4e", 0.2277, 0.7157, 0.7961], ["H", "4e", 0.2429, 0.1723, 0.151], ["H", "4e", 0.2729, 0.6301, 0.9398], ["H", "4e", 0.2724, 0.6025, 0.5407], ["N", "4e", 0.1185, 0.669, 0.8715], ["Cl", "4e", 0.3757, 0.6033, 0.1564]], "relaxed_in": "r²SCAN+rVV10", "starting_structure": "a measured one from the Crystallography Open Database"}, "values": {"r²SCAN_gap_without_the_coupling_eV": 5.97, "r²SCAN_gap_with_the_coupling_eV": 5.96, "valence_top_at": "zone-boundary point k = (0.5, 0, 0)", "conduction_bottom_at": "Γ", "valence_spin_splitting_meV": 0, "valence_spin_splitting_coefficient_α_eV_Å": 0, "conduction_spin_splitting_meV": 0, "conduction_spin_splitting_coefficient_α_eV_Å": 0}, "ground_state": {"method": "r²SCAN+rVV10", "program": "dft", "energy_above_hull_meV_per_atom": 64, "magnetic_order": "none"}, "notes_on_the_results": {"notes": ["Without the coupling, neither edge is a threefold level that lies clear of the other bands, so no split-off energy is given."]}, "run_times": {"this_property": ["r²SCAN single point, 2 runs (44 atoms): 5 s (30 k-points) and 10 s (108 k-points) on 16 vCPUs (AMD EPYC).", "r²SCAN single point with band energies, 2 runs (44 atoms, 30 k-points): 8 s (bands at 10 k-points) and 10 s (bands at 70 k-points) on 16 vCPUs (AMD EPYC).", "r²SCAN+SOC single point with band energies (44 atoms, 30 k-points, with a search for the band edges over many further k-points): 16 s on 16 vCPUs (AMD EPYC).", "Together these used 13 vCPU-minutes."]}}